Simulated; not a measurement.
{"formula": "Ba5CaMg4", "space_group": "P4/mmm", "property": "relaxed structure and formation energy", "method": {"name": "r²SCAN", "program": "dft", "known_error": "On alloys and other crystals with few anions or none in our tests, it missed measured formation enthalpies by 0.05 eV per atom and volumes by 1.5% on average. Its competing phases and elements may have used any of our builds. Put on one zero, their energies agreed within 0.13 meV per atom in nine of ten, but about one magnetic run in fifty ended in another state."}, "notes": ["A learned potential took the relaxation's first steps, and DFT finished it. No distortion of lower symmetry was looked for, except any that an order of spins or orbitals brings, so the crystal may be unstable against one.", "The hull is built from a list of measured and predicted phases of these elements, in the same method. Most of those were relaxed by a learned potential and then loosely by DFT, which in a few left the potential's cell as it was.", "The states at the Fermi level are averaged over about 0.1 eV.", "A label such as Ba1 counts that element's sites, in the structure's order.", "The formation energy is relative to bcc Ba, fcc Ca and hcp Mg.", "Our list of phases has no other structure of this formula, so none was compared."], "structure": {"cell": {"a": 4.362, "c": 23.426}, "sites": [["Ba", "1a", 0, 0, 0], ["Ba", "2g", 0, 0, 0.189], ["Ba", "2g", 0, 0, 0.3752], ["Ca", "1d", 0.5, 0.5, 0.5], ["Mg", "2h", 0.5, 0.5, 0.0935], ["Mg", "2h", 0.5, 0.5, 0.2837]], "relaxed_in": "r²SCAN", "before_relaxation": {"source": "a calculated one from the Alexandria database", "space_group": "P4/mmm", "cell": {"a": 4.35, "c": 23.194}, "sites": [["Ba", "1a", 0, 0, 0], ["Ba", "2g", 0, 0, 0.1897], ["Ba", "2g", 0, 0, 0.3772], ["Ca", "1d", 0.5, 0.5, 0.5], ["Mg", "2h", 0.5, 0.5, 0.0945], ["Mg", "2h", 0.5, 0.5, 0.2851]]}}, "values": {"formation_energy_eV_per_atom": -0.037, "energy_above_hull_meV_per_atom": 31, "cohesive_energy_eV_per_atom": 1.95, "band_gap_eV": 0.0, "states_at_fermi_level_per_eV_per_atom": 0.85, "unenhanced_sommerfeld_coefficient_mJ_per_K2_per_mol_of_atoms": 2.0, "density_g_per_cm3": 3.07, "volume_Å3_per_atom": 44.57, "magnetic_order": "none", "dimensions_of_bonding": 3, "is_polar": false, "nearest_neighbours_Å": {"Ba–Mg": 3.76, "Ba–Ca": 4.25}, "neighbours": {"Ba1": "8 Mg at 3.78 Å and 6 Ba (4 at 4.36 and 2 at 4.43 Å)", "Ba2": "8 Mg (4 at 3.80 and 4 at 3.81 Å) and 6 Ba (5 at 4.36 and 1 at 4.43 Å)", "Ba3": "4 Mg at 3.76 Å, 4 Ca at 4.25 Å and 5 Ba at 4.36 Å", "Ca": "8 Ba at 4.25 Å and 4 Ca at 4.36 Å [cuboctahedron]", "Mg1": "8 Ba (4 at 3.78 and 4 at 3.81 Å)", "Mg2": "8 Ba (4 at 3.76 and 4 at 3.80 Å)"}, "lowest_mixture_of_other_formulas": [{"formula": "Ba", "share_of_atoms": 0.4}, {"formula": "BaMg2", "space_group": "P6_3/mmc", "share_of_atoms": 0.3, "formation_energy_eV_per_atom": -0.097, "structure_is_from": "the Materials Project"}, {"formula": "CaMg2", "space_group": "P6_3/mmc", "share_of_atoms": 0.3, "formation_energy_eV_per_atom": -0.131, "structure_is_from": "the Materials Project"}], "energy_above_that_mixture_meV_per_atom": 31}, "notes_on_the_results": {"notes": ["The relaxed crystal is itself among the listed phases, one from Alexandria.", "No moments survive from a start with parallel spins. The first, coarse run had moments, which died in the relaxation."]}, "run_times": {"relaxation_and_ground_state": ["The learned potential PET-MAD, first guess at the structure, which DFT may not use (10 atoms): 9 s on 4 vCPUs (AMD EPYC).", "r²SCAN single point, 3 runs (10 atoms): from 6 s (72 k-points, light settings) to 64 s (72 k-points, spin-polarised, light settings) on 4 vCPUs (AMD EPYC), summing to 1.7 min.", "r²SCAN relaxation, 3 runs (10 atoms): from 13 s (256 k-points, 4 steps) to 34 s (98 k-points, spin-polarised, 5 steps) on 16 vCPUs (AMD EPYC), summing to 75 s.", "r²SCAN single point with band energies (10 atoms, 98 k-points, bands at 75 k-points): 13 s on 16 vCPUs (AMD EPYC).", "Together these used 31 vCPU-minutes."]}}